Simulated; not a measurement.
{"fragment": "CH2C(CH2)NC", "formula": "C4H4N", "covered_by": "Si*, 8 in the cell, or 7.6 a nm²", "face": "δ-Ni₂Si(100)", "about": "Part of a network of reactions for the thermal atomic layer deposition of Ni2Si on itself. The slab was cut from the crystal at rev-vdW-DF2's lattice (a = 5.016, b = 3.715, c = 7.040 Å), and is 6.9 Å thick, with its lowest 44% of atoms held and Ni outermost. In rev-vdW-DF2 it had the lowest surface energy, by only 1 to 3%, of 57 endings of 9 low-index faces that aren't polar, each in its smallest cell, at chemical potentials midway between those of the film's equilibria with its two neighbouring solids. In rev-vdW-DF2's tests of this slab with Cl, CO and an adatom, a finer k-mesh than the energies' moved an energy of adsorption by up to 0.007 eV (0.5%), a wider cell (where the site was the same) by 0.009 eV (0.7%), and more held layers by 0.07 eV (5.0%), where the percentages are of those energies' mean size. The film is taken to be this form of the crystal, though it may grow in another, or be amorphous.", "method": "Plane-wave PAW DFT in our DFT code. rev-vdW-DF2 made the structures and vibrations, from starts that learned potentials proposed, and r²SCAN+rVV10, optB88-vdW and RPBE are single points on those structures. optB88-vdW is close kin to rev-vdW-DF2, so their agreement shows little. RPBE has no dispersion, so it binds large fragments too weakly, to the slab and to each other. A star marks what is adsorbed. Energies are electronic, with no zero-point energy unless they say so. PET-MAD ran with D3 dispersion. The slab is Ni48Si24, with its lowest 32 atoms held, in a cell of 1.05 nm² by 25 Å, with a dipole correction. Its k-mesh is 2×2 shifted for structures and 3×3 for energies, which are extrapolated from a Gaussian smearing of 0.2 eV. Each energy had a search for lower electronic states. rev-vdW-DF2's also tested for a magnet, and the other methods have spin only where it found one. In a bond or a structure the slab's atoms are marked (s) and the layer's (l), and z is from the slab's highest atom under the layer alone. Atoms count as bonded within 1.22 times the sum of their covalent radii plus 0.1 Å, and hollows of different stacking aren't told apart. Wavenumbers are with the slab held still, so by the reduced mass the stretch of a bond to one of its atoms is too low, by up to about half where that atom is much the lighter. The layer is held still too, so the stretch of a heavy atom's bond to one of its light atoms can be several times too low. The layer serves as the surface. Its atoms stay near their places in the lowest arrangement found in which all touch the slab, and none of the slab's moves by over about 1.8 Å. Each energy is taken against that layer alone. Whatever the equation names is added to the whole layer. Whether such a layer would form, or last at a process's temperature, isn't tested here.", "the_layer_alone_in_rev-vdW-DF2": {"copies_by_their_bonds": {"Si to 3 Ni and 3 Si": 8}, "contacts_of_bonding_length_between_copies": {"Si–Si": 4}}, "known_errors": ["Against 9 binding energies of H, O and small molecules on Ru, Rh and Ir, derived from measurements, the mean absolute error was 0.33 eV (29% of the mean size) in rev-vdW-DF2, 0.49 (43%) in r²SCAN+rVV10, 0.33 (29%) in optB88-vdW and 0.29 (25%) in RPBE. In rev-vdW-DF2, all of them were too strong. RPBE's error is mostly that of NH₃ and two alkanes, which it binds too weakly or not at all. In rev-vdW-DF2, 7 differences between them of over 0.2 eV (0.61 on average) were 25% off, and 100% had the right sign. So rev-vdW-DF2 missed our pass mark (0.2 eV and 25%, with differences under 50% off and 85% right in sign). Trends between faces are barely tested. No measured case had a halogen, a precursor or a large ligand, or was on Mo or a compound.", "That check is of clean faces. Among spectators only two values were checked, water's binding among O on Ru and CO's barrier to burning among O on Rh (with 0.44 of a layer, against the measured 0.5), and the mean absolute error was 0.18 eV (20% of the mean size) in rev-vdW-DF2, 0.33 (37%) in r²SCAN+rVV10, 0.18 (21%) in optB88-vdW and 0.27 (30%) in RPBE. These are too few for a pass.", "A lower arrangement may exist. A fragment that is no step's reactant has seldom had such a start.", "Of 161 random states and tops on covered faces, a search twice as long from another seed found one lower by over 0.1 eV for 29 (18%), by 1.12 eV at most, and only a higher one for 25. It found one for 1 of the 2 that had none.", "In 14 random cases with no spin in the narrower cells, VASP's r²SCAN+rVV10 gave the saddles' heights over their two ends within 0.008 eV of this program's on average (1.0% of their mean size), and 0.04 eV at worst."], "search": "The learned potential PET-MAD relaxed 112 starts, and then 96 changes to the lowest. Another learned potential relaxed the lowest again, with more starts. DFT relaxed 5 of the proposed structures.", "reaction": "4 CH4(g) + NH3(g) → CH2C(CH2)NC* + 7.5 H2(g)", "its_energy_eV": {"covered": {"rev-vdW-DF2": 5.13, "r²SCAN+rVV10": 5.84, "optB88-vdW": 4.99, "RPBE": 6.63, "range": "1.64 eV, 29% of their mean size (0.85 eV without RPBE)", "signs": "agree"}, "clean": {"rev-vdW-DF2": 4.83, "r²SCAN+rVV10": 5.37, "optB88-vdW": 4.79, "RPBE": 6.35}}, "rise_from_the_clean_face_eV": {"rev-vdW-DF2": 0.3, "r²SCAN+rVV10": 0.47, "optB88-vdW": 0.19, "RPBE": 0.28, "range": "0.28 eV, 90% of their mean size (0.28 eV without RPBE)", "signs": "agree"}, "in_rev-vdW-DF2": {"bonded": "C to 1 Ni and 1 Si; C to 1 Si (×2)", "bonded_on_the_clean_face": "C to 1 Ni (×4)", "bonds_to_the_slab_Å": {"C1–Si(l)": [1.86], "C1–Ni(s)": [1.89], "C4–Si(l)": [2.02], "C7–Si(l)": [2.07]}, "own_bonds_Å": {"C1–N2": 1.27, "N2–C3": 1.34, "C3–C4": 1.47, "C4–H5": 1.09, "C4–H6": 1.1, "C3–C7": 1.45, "C7–H8": 1.1, "C7–H9": 1.1}, "bader_charge_e": -1.6, "bader_charges_e": {"C1": -0.13, "N2": -1.25, "C3": 0.52, "C4": -0.49, "H5": 0.04, "H6": 0.05, "C7": -0.44, "H8": 0.04, "H9": 0.05}, "work_function_eV": {"the_layer_alone": 4.84, "with_it": 4.22}, "wavenumbers_cm-1": "143 151 191 298 334 349 374 461 509 555 629 723 737 852 941 1008 1036 1057 1251 1334 1404 1406 1553 2967 2976 3039 3059", "structure_Å": "C1 0.00 0.00 1.69; N2 0.86 0.25 2.58; C3 2.03 -0.39 2.77; C4 1.95 -1.85 2.77; H5 2.90 -2.35 2.96; H6 1.16 -2.21 3.45; C7 3.28 0.36 2.75; H8 4.11 -0.14 3.27; H9 3.15 1.39 3.10; Ni(s) 0.48 -0.51 -0.07; Si(l) -1.71 0.24 1.00; Si(l) 1.28 -2.43 0.95; Si(l) 4.04 0.72 0.86"}, "run_times": ["a search for a fragment's layers with the learned potential PET-MAD (97 atoms): 3,870 s on 16 vCPUs (AMD EPYC).", "anneals by molecular dynamics, and relaxations with a learned potential, and not DFT (80 atoms): 73 s on one shared H100.", "relaxations with a learned potential, and not DFT, 2 runs (80 to 89 atoms): 1 to 34 s each on one shared H100.", "rev-vdW-DF2 relaxation of a slab in our DFT code, 10 runs (80 to 89 atoms): 43 to 256 s each on 16 vCPUs (AMD EPYC, Intel Xeon).", "rev-vdW-DF2 single point on a slab in our DFT code, with a search for lower electronic states, 4 runs (80 to 89 atoms): 24 to 402 s each on 16 vCPUs (AMD EPYC).", "a search for a fragment's poses with the learned potential PET-MAD (89 atoms): 600 s on 16 vCPUs (AMD EPYC).", "r²SCAN+rVV10 single point on a slab in our DFT code, with a search for lower electronic states, 2 runs (80 to 89 atoms): 229 to 462 s each on 16 vCPUs (Intel Xeon).", "optB88-vdW single point on a slab in our DFT code, with a search for lower electronic states, 2 runs (80 to 89 atoms): 63 to 67 s each on 16 vCPUs (AMD EPYC, Intel Xeon).", "RPBE single point on a slab in our DFT code, with a search for lower electronic states, 2 runs (80 to 89 atoms): 62 to 101 s each on 16 vCPUs (AMD EPYC, Intel Xeon).", "rev-vdW-DF2 force constants of an adsorbate by finite differences in our DFT code, 2 runs (89 atoms): 537 to 888 s each on 16 vCPUs (Intel Xeon)."]}